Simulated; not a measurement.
{"formula": "EuFeP2O7", "space_group": "P-1", "property": "relaxed structure and formation energy", "method": {"name": "r²SCAN+U (U = 2.5 eV on Fe)", "program": "dft", "known_error": "On oxides and halides with a U in our tests, it missed measured formation enthalpies by 0.03 eV per atom and volumes by 1% on average. Its competing phases and elements may have used any of our builds. Put on one zero, their energies agreed within 0.13 meV per atom in nine of ten, but about one magnetic run in fifty ended in another state."}, "notes": ["A learned potential took the relaxation's first steps, and DFT finished it. No distortion of lower symmetry was looked for, except any that an order of spins or orbitals brings, so the crystal may be unstable against one.", "The hull is built from a list of measured and predicted phases of these elements, in the same method. Most of those were relaxed by a learned potential and then loosely by DFT, which in a few left the potential's cell as it was.", "The energies of the metals with a U, and of O₂, F₂ and Cl₂, each have a shift that is fitted to measured formation enthalpies.", "A label such as P1 counts that element's sites, in the structure's order.", "Our list of phases has no other structure of this formula, so none was compared.", "r²SCAN can make the volume of a compound of divalent Eu 5% too small.", "r²SCAN+U can choose the wrong magnetic order, or give one to a crystal that really has none."], "caution": "Some of these results are doubtful; see the notes after them.", "values": {"formation_energy_eV_per_atom": -2.641, "energy_above_hull_meV_per_atom": 15, "band_gap_eV": 0.37, "gap_is_direct": true, "least_direct_gap_eV": 0.37, "density_g_per_cm3": 4.72, "volume_Å3_per_atom": 12.2, "magnetic_order": "ferrimagnetic", "kind_of_order_is_decided_in_this_method": false, "net_moment_μB_per_formula_unit": 3.0, "dimensions_of_bonding": 3, "is_polar": false, "nearest_neighbours_Å": {"P–O": 1.5, "Fe–O": 2.02, "Eu–O": 2.45}, "neighbours": {"Eu": "8 O at 2.45 to 2.80 Å [1 more O at 3.31 Å]", "Fe": "6 O at 2.02 to 2.46 Å [FeO₆ octahedron, uneven bonds, angles 77 to 102°]", "P1 and P2": "4 O at 1.50 to 1.63 Å", "O1": "1 P at 1.53 Å, 1 Fe at 2.25 Å (P–O–Fe 128°) and 2 Eu at 2.54 and 2.80 Å", "O2": "1 P at 1.50 Å and 2 Eu at 2.45 and 2.49 Å", "O3": "2 P at 1.59 and 1.63 Å (131° apart)", "O4 and O6": "1 P at 1.51 Å, 1 Fe at 2.20 to 2.28 Å (P–O–Fe 126 to 138°) and 1 Eu at 2.66 to 2.71 Å", "O5": "1 P at 1.55 Å, 2 Fe at 2.08 and 2.46 Å and 1 Eu at 2.76 Å", "O7": "1 P at 1.53 Å, 1 Fe at 2.02 Å (P–O–Fe 133°) and 1 Eu at 2.50 Å"}, "shortest_distances_of_other_pairs_Å": {"Fe–Fe": 3.44, "Eu–Fe": 3.69, "Eu–Eu": 3.91}, "lowest_mixture_of_other_formulas": [{"formula": "Eu2P3O10", "space_group": "Cm", "share_of_atoms": 0.682, "formation_energy_eV_per_atom": -2.962, "structure_is_by_analogy": true}, {"formula": "Fe3(PO4)2", "space_group": "P2_1/c", "share_of_atoms": 0.295, "formation_energy_eV_per_atom": -2.156, "structure_is_from": "the Materials Project"}, {"formula": "Fe", "share_of_atoms": 0.023}], "energy_above_that_mixture_meV_per_atom": 15}, "structure": {"cell": {"a": 6.735, "b": 6.719, "c": 6.541, "alpha": 66.01, "beta": 89.4, "gamma": 83.34}, "sites": [["Eu", "2i", 0.1364, 0.2341, 0.2825], ["Fe", "2i", 0.3438, 0.4036, 0.72], ["P", "2i", 0.1337, 0.7286, 0.244], ["P", "2i", 0.3631, 0.8613, 0.8365], ["O", "2i", 0.0275, 0.3744, 0.8297], ["O", "2i", 0.0536, 0.8635, 0.3677], ["O", "2i", 0.2258, 0.8983, 0.0274], ["O", "2i", 0.2609, 0.7076, 0.7679], ["O", "2i", 0.3052, 0.5462, 0.3726], ["O", "2i", 0.3725, 0.0908, 0.6597], ["O", "2i", 0.4331, 0.2478, 0.0457]], "relaxed_in": "r²SCAN+U (U = 2.5 eV on Fe)", "before_relaxation": {"source": "a guess, made by putting other elements into another crystal's structure, and relaxing or resizing it with learned potentials", "space_group": "P-1", "cell": {"a": 6.613, "b": 6.646, "c": 6.747, "alpha": 66.34, "beta": 88.33, "gamma": 82.35}, "sites": [["Eu", "2i", 0.1466, 0.2296, 0.3149], ["Fe", "2i", 0.3515, 0.4038, 0.722], ["P", "2i", 0.1435, 0.7253, 0.2475], ["P", "2i", 0.3664, 0.8606, 0.8372], ["O", "2i", 0.027, 0.3869, 0.7943], ["O", "2i", 0.0711, 0.8708, 0.3635], ["O", "2i", 0.2194, 0.8874, 0.0231], ["O", "2i", 0.275, 0.7067, 0.7601], ["O", "2i", 0.3241, 0.5491, 0.3631], ["O", "2i", 0.3644, 0.0971, 0.6677], ["O", "2i", 0.4228, 0.2357, 0.0582]]}}, "notes_on_the_results": {"notes": ["Through its 8 O, Eu shares edges with 2 Eu, 3 Fe and 1 P, and corners with 1 Fe and 6 P. Through its 6 O, Fe shares edges with 3 Eu and 1 Fe, and corners with 1 Eu and 6 P. Through its 4 O, P1 shares an edge with 1 Eu, and corners with 3 Eu, 3 Fe and 1 P (P–O–P 131°). Through its 4 O, P2 shares corners with 3 Eu, 3 Fe and 1 P (P–O–P 131°).", "The formation energy is relative to distorted bcc Eu (antiferromagnetic in r²SCAN), Fe's fitted energy, black P (measured enthalpies usually start from red P or else from white P, which lies higher) and O₂'s fitted energy.", "The lowest calculated mixture of competing phases rests on the fitted energy of Fe, with which that metal's compounds are usually off by 0.1 eV for each of its atoms, and seldom by over 0.3. Alloys and other metal-rich compounds of Fe are left out in r²SCAN+U, and one of them might lower the mixture.", "Going by its formulas, the lowest mixture of competing phases holds more trivalent Eu than the crystal does. r²SCAN binds that ion too weakly, and so puts the crystal too low against that mixture.", "The magnetic order is undecided, since the lowest states are too close to rank with confidence.", "Occupations of the d shells' natural orbitals, out of 1 for each spin, with U = 2.5 eV on Fe: Fe, majority 1.00 × 4, 0.99 and minority 0.99, 0.11, 0.05 × 2, 0.04.", "The electrons with a U may settle in several states, and this is the lowest that a search found in this cell.", "The band gap is direct, at Γ. Both edges of the gap belong to the majority spin. The valence bands are as high at the zone-boundary point k = (0.5, 0, 0), to within 0.01 eV. r²SCAN puts europium's filled 4f states too high, so the real gap may be much wider than r²SCAN's. Here k is in the reciprocal axes of the conventional cell."]}, "run_times": {"relaxation_and_ground_state": ["The learned potential PET-OMat, first guess at the structure, which DFT may not use (22 atoms): 13 s on 4 vCPUs (AMD EPYC).", "r²SCAN+U single point, 48 runs (spin-polarised): from 8 s (22 atoms, 3×3×3 k-mesh, light settings) to 2.3 min (44 atoms, 84 k-points) on 16 vCPUs, summing to 35 min.", "r²SCAN+U search for the lowest filling of the orbitals, 2 runs (22 atoms, 12 k-points, spin-polarised, light settings): 79 s to 3.4 min each on 4 vCPUs (Intel Xeon).", "r²SCAN+U relaxation, 4 runs (spin-polarised): from 1.7 min (22 atoms, 72 k-points, 8 steps) to 4.3 min (22 atoms, 80 k-points, 10 steps) on 16 vCPUs (Intel Xeon), summing to 10 min.", "r²SCAN+U single point with band energies, 2 runs (22 atoms, 168 k-points, spin-polarised): 67 s (bands at 22 k-points) and 1.7 min (bands at 259 k-points) on 16 vCPUs (Intel Xeon).", "Together these used 13 vCPU-hours."]}}